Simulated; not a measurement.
{"formula": "Ag2P3", "space_group": "C2/m", "property": "doping limits", "method": {"name": "r²SCAN supercells of the charged native defects, at one k-point, corrected for their size, and set against HSE06's band edges", "program": "VASP 6.6.1, with our DFT code for the band edges and the permittivity, and pydefect 0.10.1 for the correction", "known_error": "Where two crystals' limits differed by 0.75 eV or more, the one with the lower value had reached the higher measured carrier density in 26 of 26 p-type pairs, mostly against three oxides, and 36 of 47 n-type ones, and in wide gaps the limits can be too hopeful by 0.7 eV or more."}, "notes": ["The limits are from vacancies of Ag and P; interstitial Ag and P; the antisites Ag on P and P on Ag. Net charges are in brackets, with any spin. The elements' usual charges are no guide here, so each is taken with its electrons paired at growing charges of both signs, up to one that is too great for it, and beyond 4 only as far as its ions' full charges lead. Unpaired electrons are tried where one of those states has a level for them. A listed state needn't be the defect's stable one anywhere in the gap, and at a high charge may include carriers that the host traps beside it. A defect that rebuilds its bonds in a way that wasn't calculated may cost less, which would make a limit too hopeful. The supercell has 50 atoms, and its images lie 9.8 Å apart. There, at one mean-value k-point, away from Γ, VASP relaxed 108 defect structures with PBEsol, and then, with r²SCAN, each defect's best at each charge that it held. A relaxation stops, often at its first step in the second functional, once it is predicted to gain under 4 meV more in the first or 8 meV in the second, and that gain is counted. One that runs out of steps may have up to 50 meV left. The size correction (after Kumagai and Oba) uses a static permittivity of 13.4 to 17.9 by axis.", "A limit is the Fermi level at which the first of these native defects costs nothing, and says nothing of whether a dopant dissolves or is shallow."], "structure": {"cell": {"a": 5.984, "b": 14.839, "c": 4.681, "beta": 109.64}, "sites": [["Ag", "4e", 0.25, 0.25, 0], ["Ag", "4h", 0, 0.1007, 0.5], ["P", "4i", 0.32, 0, 0.0256], ["P", "8j", 0.1698, 0.3814, 0.6846]], "relaxed_in": "r²SCAN", "starting_structure": "a calculated one, made by putting other elements into a structure from the Materials Project or the Crystallography Open Database and relaxing it with the learned potential PET-OMat"}, "values": {"host_band_gap_eV": 1.02, "p_type_limit_above_valence_band_eV": -0.32, "n_type_limit_below_conduction_band_eV": -0.22, "growth_for_these_limits": "the only one that competing phases leave"}, "ground_state": {"method": "r²SCAN", "program": "our DFT code", "energy_above_hull_meV_per_atom": 14, "magnetic_order": "none"}, "notes_on_the_results": {"notes": ["Aligned by the mean electrostatic potential, HSE06's valence-band top lies 0.35 eV below r²SCAN's, and its conduction-band bottom 0.06 eV above r²SCAN's, whose gap is 0.61 eV with the supercell's settings. The chemical potentials are bounded by the crystal's competing phases, calculated in our DFT code with r²SCAN at 0 K. Any lower form of its own formula is ignored. These energies put the crystal 14 meV per atom above its competing phases of other formulas, which is within the functional's error, so it is taken as level with them, which narrows the chemical potentials' range or fixes them.", "p-type limit: −0.32 eV, counted from the valence-band top into the gap, and so inside the band. Only with the Fermi level there would interstitial Ag (+) cost nothing. This is with chemical potentials, counted from the elements at 0 K, of 0.00 eV for Ag and −0.08 eV for P, in equilibrium with elemental Ag and solid Ag₃P₁₁ from the Materials Project.", "In that growth, with the Fermi level at the valence-band top, the formation energies, in the order in which the donors would pin it, are 0.32 eV for interstitial Ag (+), 1.67 eV for interstitial P (2+, spin 1/2), 1.83 eV for the P vacancy (2+, spin 1/2), 2.92 eV for interstitial P (3+), 2.17 eV for P on Ag (2+), 1.30 eV for the P vacancy (+), 2.62 eV for Ag on P (2+), 1.34 eV for the Ag vacancy (+), 1.81 eV for interstitial P (+), 1.85 eV for P on Ag (+, spin 1/2) and 2.38 eV for Ag on P (+, spin 1/2). Where a defect costs more at a greater charge, by these energies it never takes that charge with the Fermi level in the gap. For a lower form of interstitial P (+) there is only a rough estimate from PBEsol, by which it would pin the Fermi level later. Interstitial Ag (+) has 4 P at 2.63 to 2.93 Å and 5 Ag at 2.64 to 3.09 Å, and one Ag atom has moved 0.8 Å away from it.", "n-type limit: −0.22 eV, counted from the conduction-band bottom into the gap, and so inside the band. Only with the Fermi level there would the Ag vacancy (−) cost nothing. By HSE06's edges that is too near the edge to tell whether n-type doping is hindered. This is in the same growth.", "In that growth, with the Fermi level at the conduction-band bottom, the formation energies, in the order in which the acceptors would pin it, are 0.22 eV for the Ag vacancy (−), 1.52 eV for P on Ag (2−), 1.56 eV for Ag on P (2−), 2.41 eV for the P vacancy (3−), 2.02 eV for the P vacancy (2−, spin 1/2), 1.39 eV for P on Ag (−, spin 1/2), 1.60 eV for the P vacancy (−), 1.97 eV for Ag on P (−, spin 1/2) and 1.99 eV for interstitial P (−). Where a defect costs more at a greater charge, by these energies it never takes that charge with the Fermi level in the gap. For a lower form of interstitial P (−) there is only a rough estimate from PBEsol, by which it would pin the Fermi level later. Around the Ag vacancy (−), one Ag atom nearby moves 1.5 Å, to lie between two empty sites, and then has 4 P at 2.61 to 2.68 Å.", "The Ag vacancy (3+), the Ag vacancy (2+), the P vacancy (3+), interstitial Ag (3+), interstitial Ag (2+), Ag on P (4+), Ag on P (3+), P on Ag (4+) and P on Ag (3+) are left out, since each doesn't hold that charge here, and takes electrons from the valence band or from distant atoms. The Ag vacancy (3−), the Ag vacancy (2−), interstitial Ag (−), interstitial P (3−), interstitial P (2−), Ag on P (4−), Ag on P (3−), P on Ag (4−) and P on Ag (3−) are left out, since each doesn't hold that charge here, and gives electrons to the conduction band or to distant atoms. Whether a defect holds a charge was tested only in PBEsol or r²SCAN, so a state that is left out might be held with the Fermi level between r²SCAN's band edge and HSE06's. Both limits lie beyond r²SCAN's own band edges, so such a state could pin the Fermi level sooner. A hole or an electron in a wide orbital that is made of a band's own states is taken to move with that band's edge from r²SCAN to HSE06. The formation energies above include that change, which is 0.70 eV for the Ag vacancy (+), 0.35 eV for the P vacancy (2+, spin 1/2), 1.39 eV for interstitial P (3+), 0.35 eV for interstitial P (2+, spin 1/2), 1.39 eV for Ag on P (2+), 1.04 eV for Ag on P (+, spin 1/2), 0.70 eV for P on Ag (2+), 0.35 eV for P on Ag (+, spin 1/2), 0.12 eV for the P vacancy (3−), 0.06 eV for the P vacancy (2−, spin 1/2) and 0.35 eV for Ag on P (−, spin 1/2).", "The remaining notes are on the crystal's structure and ground state.", "At its size, the gap in r²SCAN is typically 20 to 40% too narrow, by our tests, and can be under half the real one."]}, "run_times": {"this_property": ["Our DFT code, r²SCAN single point (10 atoms, 48 k-points): 8 s on 4 vCPUs (Intel Xeon Platinum 8488C).", "Our DFT code, HSE06 single point with band energies (10 atoms, 81 k-points, bands at 8 k-points): 2.7 min on 16 vCPUs (Intel Xeon).", "Our DFT code, r²SCAN single point with band energies (10 atoms, 108 k-points, bands at 4 k-points): 3 s on one H100 GPU.", "Our DFT code, r²SCAN DFPT Γ-point phonons, permittivity and Born charges with their ground state (10 atoms, 135 k-points, further k-points of its own for the field's response): 67 s on 16 vCPUs (AMD EPYC).", "pydefect, finite-size charge corrections, 128 runs: 2 to 4 s each on 4 vCPUs, summing to 4.9 min.", "Its runs, timed or not, include those on the perfect crystal, and any on an element, but not those behind its hull of competing phases."]}}